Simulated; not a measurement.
{"formula": "Nd3FeO6", "space_group": "Cmc2_1", "property": "infrared spectrum", "method": {"name": "r²SCAN+U (U = 2.5 eV on Fe), from the harmonic vibrations at Γ and the Born charges, with those charges from Berry phases, and with the electronic permittivity in HSE06", "program": "our DFT code", "known_error": "In our tests of r²SCAN on 200 measured infrared and Raman lines of 41 crystals, half of the frequencies were within 1.6% and nine in ten within 7%, soft ones worst, but no intensity was compared with a measurement; none of those tests used our PAW files with 4f in the core or was on a magnet."}, "notes": ["By symmetry, the optical modes are 13A2, seen in Raman spectra alone; and 16A1 + 12B1 + 16B2, seen in both Raman and infrared spectra.", "Only a few kinds of bond are examined in naming a mode's motion, so it may also stretch others.", "The lines are at their harmonic, transverse frequencies. Stability away from Γ wasn't calculated. Intensities are areas, averaged over directions and for a mole of the formula as it's written. A relative one has the largest as 100, and is null where symmetry forbids the line. Brackets give the direction of the field that is absorbed. Only the main shares of the kinetic energy are given.", "The remaining notes are on the crystal's structure and ground state.", "Nd is calculated as trivalent, with its 4f electrons held in the core, so their moment and levels are left out. Its PAW file is pslibrary's, regenerated with an added f projector that was set by agreement with VASP.", "In our tests on oxides, the gap in r²SCAN with a U missed measured ones by 0.5 eV on average, and was about as often too wide as too narrow.", "r²SCAN+U can choose the wrong magnetic order, or give one to a crystal that really has none."], "caution": "Some of these results are doubtful; see the notes after them.", "values": {"infrared_active_lines": 44, "strongest_line_cm-1": 303, "its_intensity_km_per_mol": 1122, "total_intensity_km_per_mol": 8001, "highest_polar_longitudinal_frequency_cm-1": 657, "lines": [{"frequency_cm-1": 72, "symmetry": "A2", "relative_intensity": null, "raman_active": true, "kinetic_energy": "Nd 84%"}, {"frequency_cm-1": 98, "symmetry": "B1 (∥ a)", "relative_intensity": 0, "raman_active": true, "kinetic_energy": "Nd 95%"}, {"frequency_cm-1": 108, "symmetry": "B1 (∥ a)", "relative_intensity": 0, "raman_active": true, "kinetic_energy": "Nd 93%"}, {"frequency_cm-1": 111, "symmetry": "B2 (∥ b)", "relative_intensity": 2, "raman_active": true, "kinetic_energy": "Nd 94%"}, {"frequency_cm-1": 114, "symmetry": "A1 (∥ c)", "relative_intensity": 0, "raman_active": true, "kinetic_energy": "Nd 92%"}, {"frequency_cm-1": 115, "symmetry": "A2", "relative_intensity": null, "raman_active": true, "kinetic_energy": "Nd 95%"}, {"frequency_cm-1": 127, "symmetry": "A1 (∥ c)", "relative_intensity": 0, "raman_active": true, "kinetic_energy": "Nd 59%, Fe 31%"}, {"frequency_cm-1": 130, "symmetry": "A1 (∥ c)", "relative_intensity": 0, "raman_active": true, "kinetic_energy": "Nd 96%"}, {"frequency_cm-1": 134, "symmetry": "A2", "relative_intensity": null, "raman_active": true, "kinetic_energy": "Nd 88%"}, {"frequency_cm-1": 135, "symmetry": "B2 (∥ b)", "relative_intensity": 0, "raman_active": true, "kinetic_energy": "Nd 95%"}, {"frequency_cm-1": 147, "symmetry": "A2", "relative_intensity": null, "raman_active": true, "kinetic_energy": "Nd 79%"}, {"frequency_cm-1": 161, "symmetry": "B1 (∥ a)", "relative_intensity": 26, "raman_active": true, "kinetic_energy": "Fe 38%, Nd 35%, O 27%", "motion": "shifts FeO₄ groups"}, {"frequency_cm-1": 163, "symmetry": "B2 (∥ b)", "relative_intensity": 0, "raman_active": true, "kinetic_energy": "Nd 51%, Fe 32%, O 16%"}, {"frequency_cm-1": 170, "symmetry": "A2", "relative_intensity": null, "raman_active": true, "kinetic_energy": "Fe 39%, Nd 34%, O 27%"}, {"frequency_cm-1": 172, "symmetry": "A1 (∥ c)", "relative_intensity": 26, "raman_active": true, "kinetic_energy": "O 67%, Nd 17%, Fe 16%", "motion": "stretches Nd–O"}, {"frequency_cm-1": 183, "symmetry": "B2 (∥ b)", "relative_intensity": 17, "raman_active": true, "kinetic_energy": "Nd 66%, Fe 19%, O 15%"}, {"frequency_cm-1": 184, "symmetry": "A1 (∥ c)", "relative_intensity": 3, "raman_active": true, "kinetic_energy": "Nd 43%, Fe 32%, O 25%"}, {"frequency_cm-1": 190, "symmetry": "B2 (∥ b)", "relative_intensity": 11, "raman_active": true, "kinetic_energy": "Nd 54%, Fe 36%"}, {"frequency_cm-1": 214, "symmetry": "B1 (∥ a)", "relative_intensity": 5, "raman_active": true, "kinetic_energy": "Nd 69%, O 20%"}, {"frequency_cm-1": 225, "symmetry": "A1 (∥ c)", "relative_intensity": 4, "raman_active": true, "kinetic_energy": "Nd 69%, O 23%"}, {"frequency_cm-1": 226, "symmetry": "A2", "relative_intensity": null, "raman_active": true, "kinetic_energy": "O 93%", "motion": "turns FeO₄ groups"}, {"frequency_cm-1": 231, "symmetry": "B1 (∥ a)", "relative_intensity": 0, "raman_active": true, "kinetic_energy": "O 85%", "motion": "turns FeO₄ groups"}, {"frequency_cm-1": 237, "symmetry": "B2 (∥ b)", "relative_intensity": 0, "raman_active": true, "kinetic_energy": "Nd 49%, Fe 26%, O 26%"}, {"frequency_cm-1": 238, "symmetry": "A1 (∥ c)", "relative_intensity": 1, "raman_active": true, "kinetic_energy": "O 44%, Nd 31%, Fe 25%"}, {"frequency_cm-1": 273, "symmetry": "A2", "relative_intensity": null, "raman_active": true, "kinetic_energy": "O 89%", "motion": "turns FeO₄ groups"}, {"frequency_cm-1": 293, "symmetry": "B1 (∥ a)", "relative_intensity": 86, "raman_active": true, "kinetic_energy": "O 82%", "motion": "stretches Nd–O"}, {"frequency_cm-1": 297, "symmetry": "A1 (∥ c)", "relative_intensity": 18, "raman_active": true, "kinetic_energy": "O 88%", "motion": "stretches Nd–O"}, {"frequency_cm-1": 303, "symmetry": "B2 (∥ b)", "relative_intensity": 100, "raman_active": true, "kinetic_energy": "O 82%", "motion": "bends FeO₄ groups"}, {"frequency_cm-1": 316, "symmetry": "B1 (∥ a)", "relative_intensity": 2, "raman_active": true, "kinetic_energy": "O 97%", "motion": "stretches Nd–O"}, {"frequency_cm-1": 317, "symmetry": "B2 (∥ b)", "relative_intensity": 2, "raman_active": true, "kinetic_energy": "O 98%", "motion": "turns FeO₄ groups"}, {"frequency_cm-1": 319, "symmetry": "A1 (∥ c)", "relative_intensity": 25, "raman_active": true, "kinetic_energy": "O 94%", "motion": "stretches Nd–O"}, {"frequency_cm-1": 323, "symmetry": "B2 (∥ b)", "relative_intensity": 30, "raman_active": true, "kinetic_energy": "O 92%", "motion": "bends FeO₄ groups"}, {"frequency_cm-1": 325, "symmetry": "A2", "relative_intensity": null, "raman_active": true, "kinetic_energy": "O 95%", "motion": "bends FeO₄ groups"}, {"frequency_cm-1": 335, "symmetry": "B1 (∥ a)", "relative_intensity": 19, "raman_active": true, "kinetic_energy": "O 96%", "motion": "stretches Nd–O"}, {"frequency_cm-1": 335, "symmetry": "A1 (∥ c)", "relative_intensity": 65, "raman_active": true, "kinetic_energy": "O 91%", "motion": "stretches Nd–O"}, {"frequency_cm-1": 343, "symmetry": "B1 (∥ a)", "relative_intensity": 28, "raman_active": true, "kinetic_energy": "O 95%", "motion": "stretches Nd–O"}, {"frequency_cm-1": 355, "symmetry": "A2", "relative_intensity": null, "raman_active": true, "kinetic_energy": "O 95%", "motion": "stretches Nd–O"}, {"frequency_cm-1": 369, "symmetry": "A2", "relative_intensity": null, "raman_active": true, "kinetic_energy": "O 95%", "motion": "stretches Nd–O"}, {"frequency_cm-1": 384, "symmetry": "A2", "relative_intensity": null, "raman_active": true, "kinetic_energy": "O 98%", "motion": "stretches Nd–O"}, {"frequency_cm-1": 386, "symmetry": "A1 (∥ c)", "relative_intensity": 65, "raman_active": true, "kinetic_energy": "O 93%", "motion": "stretches Nd–O"}, {"frequency_cm-1": 389, "symmetry": "A1 (∥ c)", "relative_intensity": 0, "raman_active": true, "kinetic_energy": "O 86%", "motion": "bends FeO₄ groups"}, {"frequency_cm-1": 397, "symmetry": "B1 (∥ a)", "relative_intensity": 9, "raman_active": true, "kinetic_energy": "O 97%", "motion": "stretches Nd–O"}, {"frequency_cm-1": 406, "symmetry": "B2 (∥ b)", "relative_intensity": 7, "raman_active": true, "kinetic_energy": "O 91%", "motion": "stretches Nd–O"}, {"frequency_cm-1": 427, "symmetry": "B2 (∥ b)", "relative_intensity": 5, "raman_active": true, "kinetic_energy": "O 92%", "motion": "stretches Nd–O"}, {"frequency_cm-1": 474, "symmetry": "B1 (∥ a)", "relative_intensity": 0, "raman_active": true, "kinetic_energy": "O 87%", "motion": "stretches Nd–O"}, {"frequency_cm-1": 496, "symmetry": "B2 (∥ b)", "relative_intensity": 7, "raman_active": true, "kinetic_energy": "O 97%", "motion": "stretches Nd–O"}, {"frequency_cm-1": 515, "symmetry": "A1 (∥ c)", "relative_intensity": 0, "raman_active": true, "kinetic_energy": "O 90%"}, {"frequency_cm-1": 524, "symmetry": "A2", "relative_intensity": null, "raman_active": true, "kinetic_energy": "O 93%", "motion": "stretches Nd–O"}, {"frequency_cm-1": 526, "symmetry": "B2 (∥ b)", "relative_intensity": 36, "raman_active": true, "kinetic_energy": "O 81%, Fe 18%", "motion": "stretches Fe–O antisymmetrically"}, {"frequency_cm-1": 531, "symmetry": "B2 (∥ b)", "relative_intensity": 5, "raman_active": true, "kinetic_energy": "O 85%, Fe 15%", "motion": "stretches Fe–O antisymmetrically"}, {"frequency_cm-1": 538, "symmetry": "A1 (∥ c)", "relative_intensity": 22, "raman_active": true, "kinetic_energy": "O 82%, Fe 18%", "motion": "stretches Fe–O antisymmetrically"}, {"frequency_cm-1": 552, "symmetry": "B1 (∥ a)", "relative_intensity": 50, "raman_active": true, "kinetic_energy": "O 91%", "motion": "stretches Fe–O antisymmetrically"}, {"frequency_cm-1": 567, "symmetry": "A1 (∥ c)", "relative_intensity": 32, "raman_active": true, "kinetic_energy": "O 84%", "motion": "stretches Fe–O antisymmetrically"}, {"frequency_cm-1": 585, "symmetry": "A2", "relative_intensity": null, "raman_active": true, "kinetic_energy": "O 87%", "motion": "stretches Fe–O antisymmetrically"}, {"frequency_cm-1": 599, "symmetry": "B2 (∥ b)", "relative_intensity": 1, "raman_active": true, "kinetic_energy": "O 96%", "motion": "stretches Nd–O"}, {"frequency_cm-1": 625, "symmetry": "A1 (∥ c)", "relative_intensity": 0, "raman_active": true, "kinetic_energy": "O 98%", "motion": "stretches Fe–O symmetrically"}, {"frequency_cm-1": 647, "symmetry": "B2 (∥ b)", "relative_intensity": 1, "raman_active": true, "kinetic_energy": "O 95%", "motion": "stretches Fe–O"}]}, "structure": {"cell": {"a": 9.221, "b": 11.562, "c": 5.634}, "sites": [["Nd", "4a", 0, 0.104, 0], ["Nd", "8b", 0.1926, 0.394, 0.0438], ["Fe", "4a", 0, 0.3082, 0.5759], ["O", "4a", 0, 0.2842, 0.2442], ["O", "4a", 0, 0.4586, 0.7152], ["O", "8b", 0.1544, 0.2393, 0.7469], ["O", "8b", 0.1598, 0.0132, 0.2731]], "relaxed_in": "r²SCAN+U (U = 2.5 eV on Fe)", "starting_structure": "a calculated one from the Materials Project"}, "ground_state": {"method": "r²SCAN+U", "program": "our DFT code", "energy_above_hull_meV_per_atom": 9, "magnetic_order_without_4f_moments": "ferromagnetic"}, "notes_on_the_results": {"notes": ["The field's k-mesh was a little too coarse. So HSE06's response is corrected by half of the change that PBEsol+U shows from that mesh to a converged one, since HSE06's electronic permittivity changed by about that share in our tests. Uncorrected, the mean electronic permittivity is 3.96. In our tests HSE06's electronic permittivity was 5% below the measured one in MnO, and 7 to 25% below PBEsol+U's in four oxides.", "The second strongest line, at 293 cm⁻¹, is 86% as strong as the strongest, so a small error could make them change places.", "The Born charges, as means over directions and each element's atoms, are 3.98 for Nd, 2.64 for Fe and −2.43 for O. A line's dipole needn't follow from the mean Born charges, since their principal values run from −3.25 to −1.86 for O."]}, "run_times": {"this_property": ["Our DFT code, r²SCAN+U finite-difference Γ-point phonons with their ground state (20 atoms, 36 k-points, spin-polarised): 9.0 min on 16 vCPUs (AMD EPYC).", "Our DFT code, r²SCAN+U single point with Berry-phase polarisation, 9 runs (20 atoms, 36 k-points, spin-polarised): 36 to 45 s each on 4 vCPUs (AMD EPYC), summing to 6.3 min.", "Our DFT code, r²SCAN+U single point with Berry-phase polarisation, 26 runs (20 atoms, 36 k-points, spin-polarised): 14 to 23 s each on 16 vCPUs (AMD EPYC), summing to 8.1 min.", "Our DFT code, HSE06 single point (20 atoms, 8 k-points, spin-polarised): 1.8 min on 16 vCPUs (AMD EPYC).", "Our DFT code, HSE06 DFPT permittivity and Born charges with their ground state (20 atoms, 8 k-points, spin-polarised): 16 min on 16 vCPUs (AMD EPYC).", "Our DFT code, PBEsol+U single point, 2 runs (20 atoms, spin-polarised): 29 s (36 k-points) and 61 s (120 k-points) on 4 vCPUs.", "Our DFT code, PBEsol+U single point with band energies, 2 runs (20 atoms, 120 k-points, spin-polarised): 31 s (bands at 22 k-points) and 35 s (bands at 57 k-points) on 16 vCPUs (AMD EPYC).", "Our DFT code, PBEsol+U DFPT permittivity and Born charges with their ground state (20 atoms, 8 k-points, spin-polarised): 2.4 min on 4 vCPUs (AMD EPYC).", "Our DFT code, PBEsol+U DFPT permittivity and Born charges with their ground state (20 atoms, 54 k-points, spin-polarised): 4.2 min on 16 vCPUs (AMD EPYC).", "Together these used 11 vCPU-hours."]}}